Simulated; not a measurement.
{"formula": "SrCoZnGe2", "space_group": "I-4m2", "property": "plasma frequency and Fermi velocity", "method": {"name": "r²SCAN", "program": "The DFT code and BoltzTraP2 26.3.1", "known_error": "In our tests on 28 metals, its plasma frequencies missed the measured ones by 13% in the median and were mostly too high, most of all in the magnets Fe and FeSn, at 1.7 and 2.6 times the measured."}, "notes": ["BoltzTraP2 interpolated the bands from 511 irreducible k-points. The sums over the Fermi surface are at 300 K, without spin–orbit coupling, averaged over magnetic domains. The plasma frequency is Drude's, unscreened. All electrons are taken to have one mean free path λ, which isn't calculated. Correlations that make electrons heavier are left out.", "These are the figures of the magnetic order that is given, and can change much with that order.", "The remaining notes are on the crystal's structure and ground state.", "r²SCAN puts the magnetic metals Cr, Fe and Co too low in energy beside many of their compounds, so one that has been made can seem unstable, most of all where that element is among its competing phases.", "r²SCAN can give a metal moments that are too large, or that the real one lacks, and can choose the wrong order."], "caution": "The crystal's structure or ground state is in some doubt; see the notes after the results.", "structure": {"cell": {"a": 4.194, "c": 10.769}, "sites": [["Sr", "2a", 0, 0, 0], ["Co", "2c", 0, 0.5, 0.25], ["Zn", "2d", 0, 0.5, 0.75], ["Ge", "4e", 0, 0, 0.3761]], "relaxed_in": "r²SCAN", "starting_structure": "a calculated one from the Open Quantum Materials Database"}, "values": {"plasma_frequency_eV": 1.91, "rms_fermi_velocity_1e5_m_per_s": 3.17, "resistivity_times_mean_free_path_1e-16_ohm_m2": 44.6, "lowest_plasma_frequency_eV": 1.76, "highest_plasma_frequency_eV": 2.18, "resistivity_times_mean_free_path_along_best_axis_1e-16_ohm_m2": 34.4, "resistivity_times_mean_free_path_along_worst_axis_1e-16_ohm_m2": 52.4}, "ground_state": {"method": "r²SCAN", "program": "dft", "energy_above_hull_meV_per_atom": 66, "magnetic_order": "antiferromagnetic"}, "notes_on_the_results": {"notes": ["The plasma frequency is 1.76 eV in the ab plane and 2.18 along c, with a root mean square of 1.91. On their own k-mesh, these sums have 0.26 states per eV and atom at the Fermi level.", "The resistivity times λ is 52.4 × 10⁻¹⁶ Ω m² in the ab plane and 34.4 along c, with a harmonic mean of 44.6.", "The remaining notes are on the crystal's structure and ground state.", "In its magnetic order, a distortion strains the crystal by up to 0.2%, which is averaged out in the structure that is given."]}, "run_times": {"this_property": ["r²SCAN single point with band energies, 5 runs (10 atoms, 560 k-points, spin-polarised): from 31 s (bands at 207 k-points) to 67 s (bands at 511 k-points) on 16 vCPUs, summing to 4.2 min.", "BoltzTraP2, band interpolation and Boltzmann transport, 3 runs (10 atoms, 10 bands): from 3 s (84 irreducible k-points) to 5 s (511 irreducible k-points) on 4 vCPUs (Intel Xeon), summing to 12 s.", "Together these used 68 vCPU-minutes."]}}